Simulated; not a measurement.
{"formula": "Cu2ZnGeS4", "space_group": "I-4", "property": "relaxed structure and ground state", "method": {"name": "LAK", "program": "VASP 6.6.1", "in_general": "The crystal is relaxed with density functional theory in VASP, a plane-wave PAW code, using LAK, a meta-GGA functional, with spin. DFT starts from a learned potential's guess (PET-MAD or PET-OMat) where that lies near the starting structure, and from the starting structure too where the guess goes far. A few collinear magnetic orders are tried wherever a moment survives, and the relaxation keeps the starting symmetry unless such an order lowers it. All this is at 0 K, for perfectly ordered crystals, without zero-point energy, spin–orbit coupling, a Hubbard U or long-range dispersion forces. VASP gives the energies, forces and stresses, and our own optimiser moves the atoms and the cell, with the stress corrected for the finite cutoff."}, "values": {"volume_Å3_per_atom": 19.46, "density_g_per_cm3": 4.2, "formation_energy_eV_per_atom": -0.626, "band_gap_eV": 1.11, "least_direct_gap_eV": 1.11, "magnetic_order": "none"}, "structure": {"cell": {"a": 5.402, "c": 10.67}, "sites": [["Cu", "2a", 0, 0, 0], ["Cu", "2c", 0, 0.5, 0.25], ["Zn", "2b", 0, 0, 0.5], ["Ge", "2d", 0, 0.5, 0.75], ["S", "8g", 0.2409, 0.2543, 0.8723]], "relaxed_in": "LAK", "starting_structure": "a calculated one from the Materials Cloud three-dimensional crystals database, as copied in the data set Massive Atomic Diversity", "before_relaxation": {"space_group": "I-4", "cell": {"a": 5.267, "c": 10.484}, "sites": [["Cu", "2a", 0, 0, 0], ["Cu", "2c", 0, 0.5, 0.25], ["Zn", "2b", 0, 0, 0.5], ["Ge", "2d", 0, 0.5, 0.75], ["S", "8g", 0.2442, 0.2461, 0.8736]]}}, "notes_on_the_results": {"notes": ["Relaxed Cu₂ZnGeS₄: space group I-4, 8 atoms in the primitive cell, 19.46 Å³ per atom, 4.20 g/cm³", "Neighbours: Cu1 has 4 S at 2.33 Å [CuS₄ tetrahedron]. Cu2 has 4 S at 2.36 Å [CuS₄ tetrahedron]. Zn has 4 S at 2.36 Å [ZnS₄ tetrahedron]. Ge has 4 S at 2.27 Å [GeS₄ tetrahedron]. S has 1 Ge at 2.27 Å, 2 Cu at 2.33 and 2.36 Å and 1 Zn at 2.36 Å. The shortest Cu–Cu distance is 3.80 Å, Cu–Zn 3.80 Å, Cu–Ge 3.80 Å and Zn–Ge 3.80 Å.", "Formation energy: −0.626 eV per atom, from fcc Cu (space group Fm-3m), hcp Zn (space group P6_3/mmc), Ge (space group Fd-3m) and orthorhombic S₈ (space group Fddd).", "Magnetism: no moments survive from a start with parallel spins.", "Band gap (LAK): 1.11 eV, direct, at Γ."]}, "run_times": {"this_calculation": ["VASP, LAK single point, 2 runs (8 atoms): 85 s (32 k-points, spin-polarised, light settings) and 2.3 min (128 k-points) on 4 vCPUs (AMD EPYC).", "The learned potential PET-OMat, finite-difference Hessian to precondition DFT's relaxation (8 atoms): 8 s on 4 vCPUs (AMD EPYC).", "VASP, LAK relaxation (8 atoms, 32 k-points, 4 steps): 4.3 min on 4 vCPUs (AMD EPYC).", "VASP, LAK single point with band energies (8 atoms, 75 k-points, bands at 83 k-points): 7.0 min on 4 vCPUs (AMD EPYC).", "Together these used 61 vCPU-minutes."]}}